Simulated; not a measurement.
{"formula": "Y2CoIn8", "space_group": "P4/mmm", "property": "electron–phonon coupling and superconductivity", "method": {"name": "An attempt at harmonic phonons and their coupling to the electrons by linear response in r²SCAN, without spin–orbit coupling, and then at the isotropic Eliashberg equations, with an assumed μ* of 0.13, the conventional value (arXiv:cond-mat/9604124), which we take at the phonons' root mean square energy", "program": "dft", "known_error": "In our tests on 39 superconductors it gave 0.3 to 5.5 times the measured transition temperature, and typically 1.3 times, on 20 its λ was typically 1.5 times the value inferred from experiment, and a few metals that hardly superconduct, or don't, got transitions of up to 12 K."}, "notes": ["The DFT code relaxed the crystal again in r²SCAN, where its volume is the same. Linear response gave its harmonic phonons and their coupling to the electrons, on a mesh that stands for a supercell 12 Å wide. The electrons' smearing of 0.4 eV, with which the phonons were calculated, can hide a weak charge-density wave. For the sums over the Fermi surface, the phonons and their coupling were interpolated onto a much denser mesh."], "caution": "Some of these results are doubtful; see the notes after them.", "values": {"electron_phonon_coupling_lambda": null, "superconducting_temperature_K": null}, "structure": {"cell": {"a": 4.566, "c": 12.095}, "sites": [["Y", "2g", 0, 0, 0.3067], ["Co", "1a", 0, 0, 0], ["In", "2e", 0, 0.5, 0.5], ["In", "2h", 0.5, 0.5, 0.3061], ["In", "4i", 0, 0.5, 0.1184]], "relaxed_in": "r²SCAN", "starting_structure": "a calculated one from the Materials Project"}, "measured": ["The measured Sommerfeld coefficient is 12 mJ/K² per mole of formula units, on a polycrystal (quoted by Joshi et al., arXiv:0903.1607, 2009).", "A measured coefficient includes the enhancement of the electrons' mass by phonons and by spin fluctuations."], "ground_state": {"method": "r²SCAN", "program": "dft", "energy_above_hull_meV_per_atom": 0, "magnetic_order": "antiferromagnetic", "kind_of_order_is_decided_in_this_method": false}, "notes_on_the_results": {"notes": ["No value is given. The ground state has moments, which a run in PBEsol didn't keep, and this calculation is of the crystal without them.", "The run's numbers follow all the same. They may be far off.", "Coupling: λ = 0.31, with 0.40 states per eV per atom at r²SCAN's Fermi level. The density of states is averaged over much less than 0.1 eV, and a mean over that range differs from it. The phonons that couple have a logarithmic mean of 12.1 meV and a root mean square of 14.3 meV, so λ⟨ω²⟩ = 63 meV². That product goes inversely as the mass of the atoms that move, so it weighs light atoms most, and compares the strength of scattering only between crystals of like masses. The highest phonon is 24.7 meV.", "Phonons under 12.4 meV give half of λ. By wavevector, the 48% of the zone that couples most strongly gives half. The three lowest of the 33 branches give 13%. By the atoms that move, Y gives 0.06, Co gives 0.02 and In gives 0.23.", "Transition: the isotropic Eliashberg equations give none down to 0.1 K with an assumed repulsion of μ* = 0.13, or even 0.10.", "The coupling makes the electrons 1 + λ = 1.31 times as heavy, and with that their heat capacity over the temperature is γ = 13.69 mJ/(mol K²) per formula unit. The bands alone give a plasma energy of E = 4.6 eV and a Fermi speed of v = 0.68 × 10⁶ m/s, in the mean over directions. With no isotropic transition, no gap, penetration depth or coherence length is given.", "With an eighth of the points on the mesh for the Fermi surface, λ comes out within 1%. The full mesh's density of states is within 3% of the converged one. The phonons' own mesh wasn't refined. The phonons were calculated directly at none of the wavevectors that would double the primitive cell, so an instability there could be missed.", "The remaining notes are on the crystal's structure and ground state.", "The magnetic order is undecided, since the lowest states are too close to rank with confidence. Only some starts reach its moments, and DFT often gives such a metal moments that the real one lacks, so this one's may not be real."]}, "run_times": {"this_property": ["r²SCAN single point, 2 runs (11 atoms): 9 s (36 k-points) and 28 s (384 k-points) on 4 vCPUs (AMD EPYC).", "r²SCAN relaxation (11 atoms, 144 k-points, 2 steps): 8 s on 16 vCPUs (AMD EPYC).", "r²SCAN DFPT electron–phonon coupling with its ground state, Boltzmann resistivity and Eliashberg equations (11 atoms, 243 k-points, 9-point q-mesh, 4,608-point fine k- and q-mesh): 1.7 h on 60 vCPUs (Intel Xeon).", "Together these used 103 vCPU-hours."]}}